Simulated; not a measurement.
{"formula": "HfZr5P6", "space_group": "C2/m", "property": "optical response and colour of a metal", "method": {"name": "r²SCAN", "program": "dft", "known_error": "In our tests on 21 metals, its reflectance near 633 nm missed the measured one by 4 percentage points in the median, but by 19 to 28 in copper, TiN and AuAl₂, and in an earlier test by 38 in VN."}, "notes": ["The spectrum is that of independent particles, without local fields or spin–orbit coupling. The free electrons' damping isn't calculated, but taken as 0.1 eV. The transitions between bands are smeared by 0.1 eV, and their lifetimes, which would smooth peaks and dips, are left out.", "A reflectance is a flat surface's at normal incidence, and the colour is that of its mirror reflection in daylight. They and ε are means over polarisations. The film is free-standing and has that mean ε, and the sunlight is AM1.5G. The sphere is far smaller than the wavelength, and a value for a range is a mean over photon energy. The dip is the lowest clear local minimum from 390 to 750 nm, and its place is only rough.", "The lowest plasmon is taken as the first energy at which ε₁ rises through zero with an ε₂ under 2, or under 5 if that zero is sharp. The strongest peak of energy loss can lie far higher. Over 8 eV ε₁ often grazes zero, so the plasmon can be many eV wide, and another zero could have counted. Its energy hasn't been tested against measurement."], "values": {"unscreened_plasma_energy_of_free_electrons_eV": 6.09, "least_unscreened_plasma_energy_over_polarisations_eV": 5.91, "polarisation_of_plasmon_and_onset": "none, as they are those of the mean ε", "lowest_plasmon_eV": 18.99, "interband_onset_eV": null, "reflectance_percent": {"450 nm": 40, "550 nm": 36, "633 nm": 39, "650 nm": 42}, "permittivity_at_633_nm": {"ε1": -0.71, "ε2": 7.0}, "dip_in_reflectance": {"wavelength_nm": 580, "reflectance_percent": 35}, "interband_ε2": {"0.5 eV": 38, "0.75 eV": 17, "1 eV": 13, "1.25 eV": 10, "1.5 eV": 7.5, "2 eV": 6.8, "3 eV": 11, "5 eV": 9.5}, "plasmonic_quality_−ε1/ε2_at_633_nm": 0.1, "colour_CIELAB": {"L*": 67, "a*": 2, "b*": -4, "C*": 4}, "sunlight_absorbed_by_an_opaque_piece_percent": 39, "daylight_through_a_10_nm_film_percent": 44, "width_of_hyperbolic_range_eV": 0.0, "absorption_of_a_small_sphere_in_water_um2_per_um3": {"400 to 700 nm": 21, "700 to 1350 nm": 8.1}, "mean_interband_ε2_from_800_to_2500_nm": 15}, "structure": {"cell": {"a": 6.469, "b": 11.201, "c": 6.465, "beta": 109.46}, "sites": [["Hf", "2a", 0, 0, 0], ["Zr", "2d", 0, 0.5, 0.5], ["Zr", "4g", 0, 0.3325, 0], ["Zr", "4h", 0, 0.1687, 0.5], ["P", "4i", 0.2475, 0, 0.751], ["P", "8j", 0.248, 0.165, 0.2482]], "relaxed_in": "r²SCAN", "starting_structure": "a calculated one from the Alexandria database"}, "ground_state": {"method": "r²SCAN", "program": "dft", "energy_above_hull_meV_per_atom": 49, "magnetic_order": "none"}, "notes_on_the_results": {"notes": ["The free electrons' plasma energy is 6.09 eV (6.3 at 33° from c, 6.1 at 53° from a and 5.9 along b). The mean ε₁ first rises through zero at 2.00 eV, but with an ε₂ of 7.2 that is too damped to count as a plasmon. The lowest zero that is sharp, or has little loss, is the plasmon at 18.99 eV.", "Up to 8 eV, the mean ε₂ of the transitions between bands has local peaks of 11 at 3.0 eV and 11 at 5.9 eV. It is already over 1 at 0.3 eV, the lowest energy that is looked at, so no onset is given. A clear window, in which it stays under 1 just above the plasmon, is looked for only where the plasmon lies under 5 eV.", "Between 0.5 and 5 eV, a small sphere of it in water absorbs with its most prominent peak at 1.84 eV, where its cross-section for each volume is 29 μm² per μm³ and ε is −3.1 + 6.7i. By 5 eV that cross-section has risen further, to 45. The sphere's plasmon needs ε₁ near −3.5 and a small ε₂."]}, "run_times": {"this_property": ["r²SCAN single point with independent-particle optics (12 atoms, 288 k-points, 156 bands, k·p interpolation between the k-points): 67 s on 16 vCPUs (AMD EPYC)."]}}